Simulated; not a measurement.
{"property": "binding energies and charge levels of a defect pair", "host": "bulk 2H-MoS₂", "formula": "MoS2", "space_group": "P6_3/mmc", "defect": "Cl on a site of S next to a vacancy of Mo", "symbol": "Cl_S–v_Mo", "method": "The defects' values and the gaps are calculated by DFT, and not measured. The main ones are the hybrid HSE06's, with r²SCAN's beside them where those were obtained. The program is the DFT code, a plane-wave PAW code, at 420 eV, with one mean-value k-point in each supercell. In every functional the cell is held at the measured lattice, and the host's sites and the distances between them are r²SCAN's. At each charge r²SCAN relaxed many starts in the small cell (sites, bonds made or broken, spins and random moves), and the best of those in the main cell. HSE06 then relaxed the best few at the charges that might be stable, with further starts where a carrier might settle on one atom. Charged cells have Kumagai and Oba's correction (Phys. Rev. B 89, 195205), by our own code, with the static permittivity. Band edges are the perfect crystal's in the same functional, a hybrid's from a coarse mesh plus r²SCAN's change to a fine one, and they aren't shifted to the measured gap. As a check of the size, r²SCAN's lowest structures were relaxed again in the large cell. There is no spin–orbit coupling, dispersion term or vibrational energy. Each run's spin is collinear and fixed. Open shells with no net spin were tried only on dangling bonds in a covalent crystal, or where some moments had turned over by themselves. Holes on separate anions were mostly tried only with parallel spins, so their net spin is undecided.", "known_error": "Against 60 measured levels of pairs, most of them in Si and none a deep one in an oxide, this method's HSE06 missed by 0.09 eV on average and by at most 0.42, so close levels or spins may be in the wrong order, and 14 of the 60 came out metastable or at or beyond a band's edge. Against 18 measured binding energies HSE06 missed by 0.21 eV on average and by at most 0.74, nearly always binding too strongly. Other functionals' values weren't checked against measurements. Levels in wide-gap oxides and nitrides are probably less sure, since they move with the share of exact exchange. The large cell moved about 95% of r²SCAN's levels and bindings by 0.09 eV or less, though it tends to move a layered host's further. Searching 61 defects again, with three times the random moves, found a lower state in HSE06 for 5 of them, by 0.2 to 0.5 eV, and at 7 of 183 stable charges.", "definitions": "The two parts are nearest neighbours of their kinds of site, and an interstitial lies beside its partner or on an atom beside it. A binding energy is the separate parts' energy less the pair's, so it's positive where they attract. At a fixed charge the parts share it in the cheapest way that their counted states allow, which may leave a hole (h⁺) or an electron (e⁻) to the crystal. At a given Fermi level each has its own stable charge, and electrons come and go at that level. A neutral defect is the lowest of its neutral state and its charged ones with their carriers given to the crystal, at the band's edge or self-trapped. Each charge has the lowest sites, shape and spin that were found for it, so a level may join states on unlike sites. Levels are thermodynamic. Stable charges, structures and unlabelled values are HSE06's. A level at or just beyond an edge is of a localised state, and may lie inside the real gap, above all where HSE06's is too narrow. Another functional's values are for the same charges, from its own valence band, and may lie outside its own gap. They're left out where no such state was obtained in it, or its lowest isn't counted. A state isn't counted if a carrier has over 30% of its weight spread on the far half of the atoms, so shallow, hydrogen-like levels are missing, and such a donor or acceptor shows as charged across the gap. Nor is one in which the host breaks down at an extreme charge, by joining its anions with more holes than the parts bring or by further atoms leaving their sites, though most that have a milder charge's shape do count, as do most pairs with v_O at +2. Such states weren't searched in full. A state's energy is its cell's less the perfect cell's, with its electrons exchanged at the valence band's top and no reservoir for its atoms. Its nearest atoms are in Å from its middle. An atom's moment is the spin in its share of the cell, which can be a neighbour's dangling bond's. A small v is a vacancy.", "notes_with_values_in_HSE06_unless_they_name_another_method": ["Some of these results are doubtful; see the notes after them."], "band_gap_eV": {"HSE06": 1.44, "r2SCAN": 1.0}, "binding_energies": {"at_fixed_charge": [{"reaction": "Cl_S(+1) + v_Mo(-1) → Cl_S–v_Mo(0)", "binding_eV": {"HSE06": 1.72, "r2SCAN": 1.63, "r2SCAN_in_the_large_cell": 1.59}}, {"reaction": "Cl_S(+1) + v_Mo(-2) → Cl_S–v_Mo(-1)", "binding_eV": {"HSE06": 2.17, "r2SCAN": 2.04, "r2SCAN_in_the_large_cell": 1.95}}, {"reaction": "Cl_S(0) + v_Mo(-2) → Cl_S–v_Mo(-2)", "binding_eV": {"HSE06": 2.14, "r2SCAN": 2.15, "r2SCAN_in_the_large_cell": 2.13}}, {"reaction": "Cl_S(0) + v_Mo(-3) → Cl_S–v_Mo(-3)", "binding_eV": {"HSE06": 2.14, "r2SCAN": 2.1, "r2SCAN_in_the_large_cell": 2.08}}], "by_fermi_level_in_HSE06": [{"fermi_level": "the valence band's top", "reaction": "Cl_S(+1) + v_Mo(0) + e⁻ → Cl_S–v_Mo(0)", "binding_eV": {"HSE06": 1.52}}, {"fermi_level": "mid-gap", "reaction": "Cl_S(+1) + v_Mo(-1) + e⁻ → Cl_S–v_Mo(-1)", "binding_eV": {"HSE06": 2.08}}, {"fermi_level": "the conduction band's bottom", "reaction": "Cl_S(0) + v_Mo(-3) → Cl_S–v_Mo(-3)", "binding_eV": {"HSE06": 2.14}}], "between_neutral_defects_in_HSE06": {"binding_eV": {"HSE06": 2.41}, "with_their_carriers_in_the_crystal": []}}, "stable_charges_in_HSE06": [0, -1, -2, -3], "charge_transition_levels": [{"transition": "(0/-1)", "above_valence_band_eV": {"HSE06": 0.36, "r2SCAN": 0.07, "r2SCAN_in_the_large_cell": 0.07}, "below_conduction_band_in_HSE06_eV": 1.08}, {"transition": "(-1/-2)", "above_valence_band_eV": {"HSE06": 0.93, "r2SCAN": 0.58, "r2SCAN_in_the_large_cell": 0.53}, "below_conduction_band_in_HSE06_eV": 0.51}, {"transition": "(-2/-3)", "above_valence_band_eV": {"HSE06": 1.42, "r2SCAN": 1.08, "r2SCAN_in_the_large_cell": 1.0}, "below_conduction_band_in_HSE06_eV": 0.02}], "parts_alone": {"Cl_S": {"stable_charges_in_HSE06": [1, 0], "charge_transition_levels": [{"transition": "(+1/0)", "above_valence_band_eV": {"HSE06": 0.89, "r2SCAN": 0.69, "r2SCAN_in_the_large_cell": 0.71}, "below_conduction_band_in_HSE06_eV": 0.55}]}, "v_Mo": {"stable_charges_in_HSE06": [0, -1, -2, -3], "charge_transition_levels": [{"transition": "(0/-1)", "above_valence_band_eV": {"HSE06": 0.2, "r2SCAN": 0.05, "r2SCAN_in_the_large_cell": 0.05}, "below_conduction_band_in_HSE06_eV": 1.24}, {"transition": "(-1/-2)", "above_valence_band_eV": {"HSE06": 0.82, "r2SCAN": 0.49, "r2SCAN_in_the_large_cell": 0.44}, "below_conduction_band_in_HSE06_eV": 0.62}, {"transition": "(-2/-3)", "above_valence_band_eV": {"HSE06": 1.42, "r2SCAN": 1.02, "r2SCAN_in_the_large_cell": 0.94}, "below_conduction_band_in_HSE06_eV": 0.02}]}}, "states": [{"method": "HSE06", "charge": 1, "stable_for_fermi_levels_eV": null, "net_spin_μB": 2, "structure": "One Cl lies on a 3-fold site of S, with 2 Mo at 2.43 Å and 4 S at 3.07 to 3.11 Å. A 6-fold site of Mo is empty, 2.62 Å from the Cl. Of the host's other atoms, these have drawn together: S–S from 3.11 to 2.06 Å. Its largest moments, in μB, are 0.56 on Mo, 0.47 on Mo, 0.38 on Mo and 0.22 on Mo.", "energy_eV": {"HSE06": 4787.424}, "of_which_Kumagai_Oba_correction_eV": -0.069}, {"method": "HSE06", "charge": 0, "stable_for_fermi_levels_eV": [0.0, 0.36], "net_spin_μB": 1, "structure": "One Cl lies on a 3-fold site of S, with 2 Mo at 2.42 to 2.44 Å and 4 S at 3.05 to 3.09 Å. A 6-fold site of Mo is empty, 2.60 Å from the Cl. Of the host's other atoms, these have drawn together: S–S from 3.11 to 2.04 Å. Its largest moments, in μB, are 0.59 on Mo, 0.40 on Mo, -0.29 on Mo, 0.18 on S, 0.14 on Mo and -0.10 on Mo.", "energy_eV": {"HSE06": 4787.171}, "of_which_Kumagai_Oba_correction_eV": 0, "nearest_atoms": ["Cl 0.87 -0.49 -0.84", "S -0.87 1.91 -0.06", "S -0.87 2.04 1.97", "S 0.73 -0.42 2.21", "Mo 0.79 -2.26 0.81", "Mo 2.37 0.49 0.81", "S -2.56 -0.50 -0.68", "S -2.59 -0.46 2.40", "S 3.94 -0.44 -0.72", "S 2.34 -3.21 -0.72", "S -0.88 -3.13 -0.69", "S 2.33 2.33 -0.71", "Mo -2.52 -2.25 0.82", "Mo -4.10 0.44 0.87", "Mo 0.83 3.31 0.86", "Mo -2.54 3.34 0.87"], "next_state_found": {"method": "HSE06", "higher_by_eV": {"HSE06": 0.22}, "net_spin_μB": 1, "structure": "One Cl lies on a 3-fold site of S, with 2 Mo at 2.42 to 2.43 Å and 3 S at 3.03 to 3.10 Å. A 6-fold site of Mo is empty, 2.61 Å from the Cl. Its largest moments, in μB, are 0.43 on Mo, 0.28 on Mo, 0.13 on Mo, -0.12 on S, 0.12 on S and 0.12 on S."}}, {"method": "HSE06", "charge": -1, "stable_for_fermi_levels_eV": [0.36, 0.93], "net_spin_μB": 0, "structure": "One Cl lies on a 3-fold site of S, with 2 Mo at 2.43 to 2.44 Å and 4 S at 3.05 to 3.11 Å. A 6-fold site of Mo is empty, 2.55 Å from the Cl. Of the host's other atoms, these have drawn together: S–S from 3.11 to 2.04 Å. Its largest moments, in μB, are 0.61 on Mo, -0.37 on Mo, -0.31 on Mo, 0.18 on Mo, -0.17 on S and -0.12 on Mo. With opposed moments it may be a broken-symmetry stand-in, in which case the true spin state and the gaps to other spins may differ.", "energy_eV": {"HSE06": 4787.526}, "of_which_Kumagai_Oba_correction_eV": 0.324, "nearest_atoms": ["Cl 0.85 -0.48 -0.82", "S -0.85 1.96 1.84", "S -0.85 1.97 -0.19", "S 0.76 -0.44 2.23", "Mo 0.79 -2.27 0.82", "Mo 2.39 0.50 0.80", "S -2.54 -0.48 -0.67", "S -2.57 -0.48 2.38", "S 3.94 -0.45 -0.73", "S 2.34 -3.21 -0.72", "S -0.86 -3.13 -0.69", "S 2.36 2.33 -0.73", "Mo -2.51 -2.26 0.84", "Mo -4.09 0.43 0.84", "Mo 0.85 3.29 0.83", "Mo -2.52 3.33 0.83"], "next_state_found": {"method": "HSE06", "higher_by_eV": {"HSE06": 0.03}, "net_spin_μB": 2, "structure": "One Cl lies on a 3-fold site of S, with 2 Mo at 2.43 to 2.44 Å and 4 S at 3.04 to 3.11 Å. A 6-fold site of Mo is empty, 2.56 Å from the Cl. Of the host's other atoms, these have drawn together: S–S from 3.11 to 2.03 Å. Its largest moments, in μB, are 0.70 on Mo, 0.37 on Mo, 0.30 on Mo, 0.30 on Mo, -0.24 on Mo and 0.20 on S."}}, {"method": "HSE06", "charge": -2, "stable_for_fermi_levels_eV": [0.93, 1.42], "net_spin_μB": 1, "structure": "One Cl lies on a 3-fold site of S, with 2 Mo at 2.43 Å and 3 S at 3.01 to 3.13 Å. A 6-fold site of Mo is empty, 2.53 Å from the Cl. Its largest moments, in μB, are 0.36 on Mo, 0.32 on Mo, 0.28 on S, 0.15 on Mo, -0.14 on Mo and 0.13 on Mo.", "energy_eV": {"HSE06": 4788.456}, "of_which_Kumagai_Oba_correction_eV": 0.942, "nearest_atoms": ["Cl 0.82 -0.48 -0.83", "S 0.65 -0.38 2.17", "Mo 2.35 0.47 0.81", "Mo 0.78 -2.27 0.81", "S -2.50 -0.50 -0.66", "S -0.81 2.42 -0.66", "S -0.81 2.44 2.39", "S -2.53 -0.50 2.40", "S 3.94 -0.45 -0.71", "S 2.35 -3.21 -0.71", "S -0.85 -3.16 -0.69", "S 2.34 2.32 -0.70", "Mo -2.32 3.31 0.86", "Mo -4.02 0.36 0.86", "Mo -2.47 -2.30 0.84", "Mo 0.78 3.29 0.84"], "next_state_found": {"method": "HSE06", "higher_by_eV": {"HSE06": 0.16}, "net_spin_μB": 3, "structure": "One Cl lies on a 3-fold site of S, with 2 Mo at 2.44 Å and 2 S at 3.05 to 3.14 Å. A 6-fold site of Mo is empty, 2.53 Å from the Cl. Its largest moments, in μB, are 0.54 on Mo, 0.54 on Mo, 0.37 on Mo, 0.37 on Mo, 0.25 on Mo and 0.25 on Mo."}}, {"method": "HSE06", "charge": -3, "stable_for_fermi_levels_eV": [1.42, 1.44], "net_spin_μB": 0, "structure": "One Cl lies on a 3-fold site of S, with 2 Mo at 2.43 Å and 3 S at 3.03 to 3.14 Å. A 6-fold site of Mo is empty, 2.51 Å from the Cl.", "energy_eV": {"HSE06": 4789.875}, "of_which_Kumagai_Oba_correction_eV": 1.802, "nearest_atoms": ["Cl 0.82 -0.47 -0.82", "S 0.73 -0.42 2.22", "S -2.47 -0.49 -0.65", "S -0.80 2.41 -0.65", "Mo 2.37 0.46 0.81", "Mo 0.78 -2.28 0.81", "S -2.51 -0.51 2.37", "S -0.80 2.45 2.36", "S 3.94 -0.45 -0.72", "S 2.36 -3.21 -0.72", "S -0.84 -3.15 -0.70", "S 2.33 2.31 -0.70", "Mo -4.02 0.39 0.83", "Mo -2.34 3.30 0.83", "Mo -2.47 -2.30 0.84", "Mo 0.77 3.30 0.84"], "next_state_found": {"method": "HSE06", "higher_by_eV": {"HSE06": 0.11}, "net_spin_μB": 2, "structure": "One Cl lies on a 3-fold site of S, with 2 Mo at 2.44 Å and 2 S at 3.05 to 3.13 Å. A 6-fold site of Mo is empty, 2.48 Å from the Cl. Its largest moments, in μB, are 0.59 on Mo, 0.49 on Mo, 0.45 on Mo, 0.24 on Mo, -0.23 on Mo and 0.12 on S."}}, {"method": "HSE06", "charge": -4, "stable_for_fermi_levels_eV": null, "net_spin_μB": 1, "structure": "One Cl lies on a 3-fold site of S, with 2 Mo at 2.45 Å and 2 S at 3.04 to 3.16 Å. A 6-fold site of Mo is empty, 2.47 Å from the Cl. Its largest moments, in μB, are 0.33 on Mo, 0.30 on Mo, 0.25 on Mo, 0.22 on Mo, -0.19 on Mo and -0.18 on Mo.", "energy_eV": {"HSE06": 4791.885}, "of_which_Kumagai_Oba_correction_eV": 2.909}], "search": {"charges_tried": [-5, -4, -3, -2, -1, 0, 1, 2, 3], "r2SCAN_relaxations_in_the_small_cell": 352, "r2SCAN_relaxations_in_the_main_cell": 42, "HSE06_relaxations": 20}, "host_crystal": {"lattice": "measured (Physical Review B 65, 0921051, 2002), with the atoms relaxed in r²SCAN", "primitive_cell_Å": ["3.1690 0.0000 0.0000", "-1.5845 2.7444 0.0000", "0.0000 0.0000 12.3240"], "atoms_Å": ["Mo 0.0000 1.8296 3.0810", "Mo 1.5845 0.9148 9.2430", "S 0.0000 1.8296 7.6898", "S 1.5845 0.9148 4.6342", "S 1.5845 0.9148 1.5278", "S 0.0000 1.8296 10.7962"], "static_permittivity_in_r2SCAN_xx_yy_zz": [14.9, 14.9, 6.0], "supercells": {"small": {"atoms": 72, "nearest_image_Å": 11}, "main": {"atoms": 120, "nearest_image_Å": 12.7, "matrix": [[4, 0, 0], [0, -1, -1], [3, 5, 0]], "k_point": [0.23, 0.27, 0.25]}, "large": {"atoms": 240, "nearest_image_Å": 17.6}}}, "notes_on_the_results": {"notes_with_values_in_HSE06_unless_they_name_another_method": ["Cl_S–v_Mo(-1) has another spin within 0.1 eV, so its spin is undecided.", "Cl_S–v_Mo(-3) fits a point charge poorly, so its correction may be off by 0.2 eV, by a rough estimate.", "v_Mo(0) has another spin within 0.1 eV, so its spin is undecided.", "v_Mo(-2) has another spin within 0.1 eV, so its spin is undecided.", "v_Mo(-3) fits a point charge poorly, so its correction may be off by 0.2 eV, by a rough estimate."]}, "run_times": ["search of many r²SCAN relaxations, four at a time, in the small cell, 14 runs (71 to 72 atoms): 472 to 1,881 s each on 16 vCPUs (AMD EPYC).", "r²SCAN relaxation, in the main cell, 49 runs: 59 to 513 s each on 8 vCPUs (AMD EPYC, Intel Xeon).", "HSE06 band edges, in the primitive cell (6 atoms): 14 s on 32 vCPUs (AMD EPYC).", "r²SCAN band edges, in the primitive cell, 2 runs (6 atoms): 10 s each on 32 vCPUs (AMD EPYC).", "HSE06 relaxation, in the main cell, 21 runs: 6 to 34 s each on one H100.", "r²SCAN relaxation, in the large cell: 50 s on 32 vCPUs (AMD EPYC).", "r²SCAN relaxation, in the large cell, 5 runs: 6 to 10 s each on one H100."]}